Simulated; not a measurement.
{"defect": "a vacancy of Si", "passivant": "4 H", "place": "0.7 Å into the 4H-SiC from interface 1, the Si face, (0001), of 4H-SiC under SiO₂", "stack": "SiO₂ on the polar faces of 4H-SiC", "series": ["H at one Si vacancy (at Si177, a vacancy of Si) in a stack of SiO₂ on the polar faces of 4H-SiC, by the number of passivating atoms"], "model": "The clean cell has 282 atoms and is 11.1 × 11.1 Å in the plane. It repeats 15 Å of 4H-SiC and 11 Å of amorphous SiO₂, with no vacuum. In the plane the 4H-SiC has r²SCAN's lattice constant (a = 3.078 Å). The film is one small, fully bonded network of about 2.2 g/cm³, which stands in for the glass. Interface 1 has 11 Si–O bonds to the film, with one C adatom on three Si. Interface 2 has eight C–Si and three C–O bonds to the film. The cell is one of 48 networks that were annealed by switching bonds under a model of springs, with eight H atoms on chosen sorts of site. The learned potential PET-MAD relaxed the lowest, and r²SCAN chose among eight for a low energy, a clean gap, a small field in the channel and a usual density. The cell was aged until 47 anneals and pushes with PET-MAD proposed nothing that r²SCAN put 0.01 eV lower. r²SCAN then relaxed its atoms and its period. A real interface has many local structures, and this is only one.", "method": "Plane-wave PAW DFT in our DFT code, with waves that fade out about a cutoff of 510 eV and end at 561, the one k-point (¼, ¼, ¼) and 0.01 eV of Gaussian smearing. The meta-GGA r²SCAN and the screened hybrid HSE06 each relaxed all the atoms, at a fixed lattice. The learned potential PET-MAD, which knows no charge, relaxed 82 starts of the bare defect and 62 with the passivant, and proposed their forms. Rough neutral single points, and then the relaxed states' orbitals, suggested which charges could be stable with the Fermi level between about -1.6 and 4.7 eV on HSE06's scale below. No charge past ±4 was tried, nor past ±2 in a cell that differs from the clean one only by an O atom or an added H. This case is an exception, as its search went on to +6. r²SCAN relaxed the likeliest forms, and any that were built by rule, with the charge +4, +3, +2, +1, 0, −1, −2, −3 or −4 when bare and +6, +5, +4, +3, +2, +1 or 0 with the passivant. In each charge that the bare defect or the passivated one held, it also relaxed any new form among the lowest two that another learned potential found from those forms and 32 or more distortions. For the bare and the passivated defect that search had two rounds, whose starts and forms are counted together, repeats included. The second had more and other distortions, and handed up to twice as many forms to r²SCAN. HSE06 relaxed the lowest of them, and further starts. Each charge's lowest state was then solved again with a free spin and a search for lower electronic states. A charge counts only if it stays at the defect, and its periodic images are removed by this study's own solution of Komsa and Pasquarello's model for layered dielectrics. The single points are only of the charges that HSE06 holds. So small a cell can't show a shallow level. A layer's band edges are calculated apart, in the same functional on a k-mesh, and lined up by the potential at its inner atoms. They are the bulk material's, and lack a thin layer's confinement, though a monolayer's are those of the lone sheet. A crystal's have r²SCAN's shift from spin–orbit coupling, which nothing else has, and a glass's lie in the tails of its bands. No energy has vibrations or temperature.", "known_errors": "Against 10 measured activation energies of H₂'s reaction with dangling bonds and of the H's loss, with zero-point terms, HSE06 was 0.35 eV off on average (16% of their size). That missed our marks, but beat predicting no change between like cases. The others' mean misses were: HISS 0.36 eV (17%), r²SCAN 0.39 eV (18%). At the Si and Ge of a channel, its barriers counted from H₂ in the gas were on average 0.33 eV too low (21%), and its energies to free an H atom 0.48 eV too high (18%). Some of the measured barriers count from H₂ dissolved in the oxide, which could move that first error by 0.1 eV (6%) either way. Those are all in Si, SiGe, SiC or SiO₂, and no other material's, passivant's or step's energy was checked. r²SCAN's anharmonic X–H stretches were on average 2.6% from 12 measured ones, some of them on free surfaces. That failed our check, as it did no better between like cases than predicting no change. Against 10 measured levels of dangling bonds at Si and SiC under SiO₂, HSE06 was 0.58 eV off on average (28% of the gap). That failed our check, as it did no better between like cases than predicting no change. On Si its +1/0 levels were on average 0.31 eV too low (28%), and its 0/−1 levels 0.13 eV too high (12%). On SiC those of a C adatom over a second-layer C, which may not be the measured centre, were 2.01 eV too high (62%). On the hollow site, which was tried afterwards, its +1/0 level was 0.43 eV too low (13%), and its 0/−1 level 0.92 eV too high (28%). Against 46 measured levels of main-group defects in bulk crystals, placed in the middle of such stacks' channels, HSE06 gave a value for 43, and was 0.13 eV off on average (7% of the gap). That missed our marks, but beat predicting no change between like cases. Against 24 measured levels of transition metals placed likewise, HSE06 was 0.18 eV off on average (13% of the gap). That passed our check. Against 9 measured levels in insulators, which are less surely assigned, HSE06 gave a value for 7, and was 0.54 eV off on average (8% of the insulator's calculated gap), mostly too low. That missed our marks, but beat predicting no change between like cases. Against 36 measured valence offsets at insulators, HSE06 was 0.73 eV off on average (36% of their size), mostly too low. That missed our marks, but beat predicting no change between like cases. HSE06's isotropic hyperfine couplings were a median of 22% from 9 measured ones. That missed our marks, but beat predicting no change between like cases. This stack's HSE06 barrier for holes from 4H-SiC into amorphous SiO₂, at its (0001) face, is 0.64 eV (23%) under the median of 4 laboratories' measurements, which span 1.1 eV. This stack's HSE06 barrier for electrons from the valence edge of 4H-SiC into amorphous SiO₂, at its (0001) face, is 0.72 eV (12%) under one laboratory's measurement. A 4×4 k-mesh moved r²SCAN's formation energies of seven defects by up to 0.03 eV (about 1%) in a stack on Si that is 12 Å wide, and a Si vacancy's by 0.18 eV (about 5%) in one of 11 Å. The search for forms had one round unless the method says two, and it can miss a lower one, above all in a glass. After one round, a harder search put some charge over 0.1 eV lower in r²SCAN in 18 of 70 random defects, by 0.55 eV on average (19% of those formation energies) and up to 1.3. After two, a third round did so in 8 of 50 others, by 0.47 eV on average (23% of those formation energies) and up to 1.0. A state with fewer than two unpaired electrons had our DFT code's light search for lower electronic states, and its standard one lowered none of 180 such states. In 139 defects, VASP's r²SCAN levels on the same structures differed by 0.02 eV on average (0.8% of the first layer's HSE06 gap). In 73 cases drawn at random, a wider search from another seed found a passivated form over 0.1 eV lower in r²SCAN for 21, by up to 3.44 eV (74% of its binding energy). In 69 cases, VASP's r²SCAN binding energy on the same structures differed by 0.03 eV on average (0.5%).", "notes": ["The lone interstitial: In HSE06's charge +1 it brings the new bonds Si87–H283 and C102–H283. In HSE06's charge −1 it brings the new bonds Si76–H283, Si81–H283, Si87–H283 and Si116–H283.", "At a level outside the gap of 4H-SiC, one of the two charges would in time give its carrier to those bands. It stays at the defect here, since this thin cell's gap is wider or its own atoms hold it.", "Bare: In HSE06's charge +2, +1 and 0 a neighbouring C has moved into the vacant site and left its own, which makes another defect. So a level between such a charge and another joins two different defects.", "Bare: In HSE06 these atoms have left their sites in the clean stack, by up to 3.3 Å: in charge +2, O277; in charge +1 and 0, O222; in charge −1, Si173. The energies and levels of such a charge include that rearrangement.", "Bare: In HSE06's charge −1 the defect's rebonding has left C155 short of a bond, about 5 Å away and 1.4 Å into the 4H-SiC from interface 1, the Si face, (0001), of 4H-SiC under SiO₂. In charge −1 an unpaired electron is centred there. In HSE06's charge −1 the defect's rebonding has left C158 short of a bond, about 4 Å away and 1.5 Å into the 4H-SiC from interface 1, the Si face, (0001), of 4H-SiC under SiO₂. In charge −1 an unpaired electron is centred there. A carrier on such an atom counts as staying at the defect, but the place given and the model of the images don't follow it there. ", "Bare: HSE06's charge −1 has opposed spins, and is a broken-symmetry state.", "With the passivant: In HSE06's charge +4 and +3 a neighbouring C has moved into the vacant site and left its own, which makes another defect. So a level between such a charge and another joins two different defects.", "With the passivant: In HSE06 these atoms have left their sites in the clean stack, by up to 2.9 Å: in charge +4 and +3, O277. The energies and levels of such a charge include that rearrangement.", "With the passivant: In charge +4 it lies 1.2 Å into the amorphous SiO₂ from interface 1, the Si face, (0001), of 4H-SiC under SiO₂.", "With the passivant: In charge +3 it lies 1.2 Å into the amorphous SiO₂ from interface 1, the Si face, (0001), of 4H-SiC under SiO₂.", "With the passivant: HSE06's charge +2 has opposed spins, and is a broken-symmetry state.", "With the passivant: In charge +2 it lies 1.0 Å into the amorphous SiO₂ from interface 1, the Si face, (0001), of 4H-SiC under SiO₂.", "With the passivant: In charge +1 it lies 1.0 Å into the amorphous SiO₂ from interface 1, the Si face, (0001), of 4H-SiC under SiO₂."], "conventions": "Edges, levels and orbitals count from each functional's own valence edge of 4H-SiC, where that layer comes nearest to the bare defect, though a lone interstitial inside that layer counts from the edge at its own place. A built-in field makes that edge vary with depth, which moves any energy that changes the charge. A binding energy is what it takes to remove the passivant, and a reaction energy is negative where passivation gives energy off. An energy at an edge or at mid-gap has the Fermi level there in 4H-SiC, and each defect in its lowest held charge. Atoms keep their numbers in the clean stack, added ones follow those, and z runs across the layers. Each near atom is at its periodic image nearest the defect, so a bond may cross the cell's edge. An IAO charge is an atom's charge in our DFT code's intrinsic atomic orbitals.", "band_edges_eV": {"HSE06": {"4H-SiC": {"valence": 0.0, "conduction": 3.13}, "amorphous SiO₂": {"valence": -2.18, "conduction": 5.3}}, "HISS": {"4H-SiC": {"valence": 0.0, "conduction": 3.67}, "amorphous SiO₂": {"valence": -2.55, "conduction": 5.99}}, "TASK": {"4H-SiC": {"valence": 0.0, "conduction": 2.96}, "amorphous SiO₂": {"valence": -2.02, "conduction": 6.48}}, "r²SCAN": {"4H-SiC": {"valence": 0.0, "conduction": 2.6}, "amorphous SiO₂": {"valence": -1.76, "conduction": 4.6}}, "G₀W₀ from HSE06, in the bulk crystal, on HSE06's scale, with no like correction to the defect's levels": {"known_error": "G₀W₀'s edges aren't shown to be better than the hybrids'. It has no vertex terms or vibrations, its gap of Si is 1.41 eV, or 26% over the 1.12 measured at room temperature, and a start from r²SCAN made seven crystals' gaps 6 to 15% narrower.", "4H-SiC": {"valence": -0.68, "conduction": 3.01}}}, "binding_energy_eV": {"against 4 free H atoms": {"with both in charge +2": {"HSE06": 9.65, "HISS": 10.11, "r²SCAN": 10.1}, "with both in charge +1": {"HSE06": 9.95, "HISS": 10.18, "r²SCAN": 10.21}, "with both in charge 0": {"HSE06": 15.51, "HISS": 16.14, "r²SCAN": 15.74}, "at the valence edge": {"HSE06": 12.11, "HISS": 12.07, "r²SCAN": 13.27}, "at mid-gap": {"HSE06": 14.85, "HISS": 15.29, "r²SCAN": 15.2}, "at the conduction edge": {"HSE06": 13.51, "HISS": 13.48, "r²SCAN": 13.67}}, "against 4 separate atoms of interstitial H, as found at one place 7.0 Å into the 4H-SiC": {"at the valence edge, where HSE06 gives that the charge +1": {"HSE06": 5.41, "r²SCAN": 7.89}, "at mid-gap, where HSE06 gives that the charge +1": {"HSE06": 14.42, "r²SCAN": 15.02}, "at the conduction edge, where HSE06 gives that the charge −1": {"HSE06": 8.62, "r²SCAN": 9.03}}}, "reaction_energy_at_mid-gap_eV": {"exchanging atoms with H₂ molecules": {"HSE06": -5.79, "HISS": -6.24, "r²SCAN": -5.86}}, "effect on the gap of 4H-SiC": {"bare, it has a deep level in the gap; with the passivant, it is neutral across the gap": ["HSE06", "HISS", "TASK", "r²SCAN"]}, "lowest_held_charges_as_the_Fermi_level_rises_through_that_gap": {"bare": {"HSE06": ["+2", "+1", "0", "−2", "−3"], "HISS": ["+2", "+1", "−1", "−2", "−3"], "TASK": ["+2", "+1", "−2", "−3"], "r²SCAN": ["+2", "+1", "−2", "−3"]}, "passivated": {"HSE06": ["0"], "HISS": ["0"], "TASK": ["0"], "r²SCAN": ["0"]}}, "charge_transition_levels_eV": {"bare": {"+2/+1": {"HSE06": 1.17, "HISS": 1.38, "TASK": 0.52, "r²SCAN": 0.62}, "+1/0": {"HSE06": 2.22, "HISS": 2.69, "TASK": 1.98, "r²SCAN": 1.85}, "+1/−2": {"HSE06": 2.27, "HISS": 2.6, "TASK": 1.68, "r²SCAN": 1.71}, "0/−1, which are never the lowest together in HSE06": {"HSE06": 2.51, "HISS": 2.48, "TASK": 1.4, "r²SCAN": 1.61}, "0/−2": {"HSE06": 2.29, "HISS": 2.56, "TASK": 1.53, "r²SCAN": 1.64}, "−1/−2, which are never the lowest together in HSE06": {"HSE06": 2.06, "HISS": 2.63, "TASK": 1.66, "r²SCAN": 1.67}, "−2/−3": {"HSE06": 2.83, "HISS": 3.25, "TASK": 2.47, "r²SCAN": 2.46}, "−3/−4": {"HSE06": 3.45, "HISS": 3.98, "TASK": 3.09, "r²SCAN": 3.05}}, "passivated": {"+4/+3, which are never the lowest together in HSE06": {"HSE06": 0.03, "HISS": 0.13, "TASK": -0.26, "r²SCAN": -0.35}, "+4/0": {"HSE06": -0.93, "HISS": -0.79, "TASK": -1.58, "r²SCAN": -1.36}, "+3/+2, which are never the lowest together in HSE06": {"HSE06": -1.29, "HISS": -1.34, "TASK": -2.47, "r²SCAN": -1.9}, "+2/+1, which are never the lowest together in HSE06": {"HSE06": 0.88, "HISS": 1.31, "TASK": 0.45, "r²SCAN": 0.51}, "+1/0, which are never the lowest together in HSE06": {"HSE06": -3.34, "HISS": -3.27, "TASK": -4.04, "r²SCAN": -3.69}}}, "agreement_of_the_functionals": {"spread_of_the_binding_energy_at_mid-gap": "0.44 eV, or 3% of HSE06's binding energy", "all_give_the_reaction_with_the_elements_one_sign": true}, "bare_at_mid-gap_in_HSE06": [{"charge": "+1", "net_spin_moment_mu_B": 1, "atoms": [{"atom": "O222", "bonds_angstrom": {"Si148": 1.763, "Si179": 1.787, "Si176": 1.869}, "bond_angles_degrees": [113.0, 116.7, 119.0], "iao_charge": -0.79, "iao_charge_in_the_clean_stack": -0.9}, {"atom": "C163", "bonds_angstrom": {"C164": 1.551, "C161": 1.595, "Si194": 2.028}, "bond_angles_degrees": [102.2, 117.4, 140.4], "iao_charge": -0.28, "iao_charge_in_the_clean_stack": -1.07}, {"atom": "C161", "bonds_angstrom": {"C163": 1.595, "Si173": 1.908, "Si174": 1.943, "Si146": 2.004}, "bond_angles_degrees": [99.9, 104.9, 105.0, 106.6, 116.9, 121.8], "iao_charge": -0.74, "iao_charge_in_the_clean_stack": -1.08}, {"atom": "C164", "bonds_angstrom": {"C163": 1.551, "Si149": 1.896, "Si180": 1.906, "Si169": 1.908}, "bond_angles_degrees": [102.0, 105.0, 106.8, 110.9, 111.2, 120.3], "iao_charge": -0.79, "iao_charge_in_the_clean_stack": -1.1}, {"atom": "Si148", "bonds_angstrom": {"O222": 1.763, "C134": 1.841, "C130": 1.842, "C135": 1.859}, "bond_angles_degrees": [99.5, 108.9, 110.0, 110.0, 112.5, 115.3], "iao_charge": 1.24, "iao_charge_in_the_clean_stack": 1.07}, {"atom": "Si176", "bonds_angstrom": {"C160": 1.797, "O222": 1.869, "C158": 1.886, "C181": 1.957}, "bond_angles_degrees": [76.6, 100.4, 102.6, 113.3, 124.5, 130.0], "iao_charge": 1.14, "iao_charge_in_the_clean_stack": 0.99}, {"atom": "Si179", "bonds_angstrom": {"O277": 1.605, "O222": 1.787, "C153": 1.825, "C165": 1.864}, "bond_angles_degrees": [92.3, 99.8, 110.4, 115.1, 117.5, 119.4], "iao_charge": 1.42, "iao_charge_in_the_clean_stack": 1.27}, {"atom": "Si194", "bonds_angstrom": {"O229": 1.598, "O234": 1.646, "O277": 1.657, "C163": 2.028}, "bond_angles_degrees": [97.1, 99.1, 106.1, 107.9, 109.3, 135.0], "iao_charge": 1.59, "iao_charge_in_the_clean_stack": 1.8}], "distances_across_the_defect_angstrom": {"C163–C164": 1.55, "C163–C161": 1.6, "C161–C164": 2.69, "O222–C163": 2.82, "O222–C161": 3.29, "O222–C164": 3.46}, "new_bonds_angstrom": {"Si148–O222": 1.76, "C161–C163": 1.6, "C163–C164": 1.55, "C163–Si194": 2.03, "Si176–O222": 1.87, "Si179–O222": 1.79}, "broken_bonds_angstrom": {"Si148–C163": 3.63, "C163–Si176": 3.84, "C163–Si179": 3.4, "Si194–O222": 3.19}, "largest_move_of_a_host_atom_angstrom": {"within 5 Å": 3.23, "beyond": 0.8}, "hirshfeld_spins": {"C163": 0.55}, "hyperfine_couplings_MHz": [{"atom": "C163", "isotope": "C-13", "isotropic": 109.9, "principal_values": [42.0, 43.3, 244.6]}, {"atom": "Si169", "isotope": "Si-29", "isotropic": -72.6, "principal_values": [-85.2, -66.7, -65.9]}, {"atom": "Si174", "isotope": "Si-29", "isotropic": -65.7, "principal_values": [-75.3, -61.3, -60.6]}, {"atom": "Si194", "isotope": "Si-29", "isotropic": 53.1, "principal_values": [48.2, 52.5, 58.6]}], "localised_orbitals": [{"eV": 0.21, "spin": "up", "filling": 1.0, "share_on_the_near_atoms": 0.82, "largest_shares": {"C163": 0.42, "C164": 0.09, "C161": 0.07}}, {"eV": 2.51, "spin": "down", "filling": 0.0, "share_on_the_near_atoms": 0.73, "largest_shares": {"C163": 0.35}}], "included_correction_for_periodic_images_eV": 0.1}], "passivated_in_HSE06": [{"charge": "+4", "net_spin_moment_mu_B": 0, "atoms": [{"atom": "H283", "bonds_angstrom": {"O222": 0.97}, "iao_charge": 0.41}, {"atom": "H284", "bonds_angstrom": {"O241": 0.988}, "iao_charge": 0.41}, {"atom": "H285", "bonds_angstrom": {"O229": 0.975}, "iao_charge": 0.45}, {"atom": "H286", "bonds_angstrom": {"C163": 1.088}, "iao_charge": 0.2}, {"atom": "O222", "bonds_angstrom": {"H283": 0.97, "Si194": 1.607}, "bond_angles_degrees": [134.8], "iao_charge": -0.84, "iao_charge_in_the_clean_stack": -0.9}, {"atom": "C163", "bonds_angstrom": {"H286": 1.088, "C164": 1.442, "C161": 1.476}, "bond_angles_degrees": [112.3, 115.3, 131.8], "iao_charge": 0.05, "iao_charge_in_the_clean_stack": -1.07}, {"atom": "C161", "bonds_angstrom": {"C163": 1.476, "Si174": 1.926, "Si173": 1.968, "Si146": 1.97}, "bond_angles_degrees": [99.9, 103.7, 106.0, 107.0, 115.2, 123.5], "iao_charge": -0.73, "iao_charge_in_the_clean_stack": -1.08}, {"atom": "C164", "bonds_angstrom": {"C163": 1.442, "Si149": 1.926, "Si180": 1.965, "Si169": 2.011}, "bond_angles_degrees": [97.5, 103.2, 106.6, 108.6, 118.1, 120.7], "iao_charge": -0.72, "iao_charge_in_the_clean_stack": -1.1}], "distances_across_the_defect_angstrom": {"C163–C164": 1.44, "C163–C161": 1.48, "C161–C164": 2.66, "O222–C163": 3.01, "O222–C161": 3.78, "O222–C164": 3.88}, "new_bonds_angstrom": {"Si148–O277": 1.91, "C161–C163": 1.48, "C163–C164": 1.44, "C163–H286": 1.09, "Si176–O277": 1.85, "Si179–Si194": 2.37, "O222–H283": 0.97, "O229–H285": 0.98, "O241–H284": 0.99}, "broken_bonds_angstrom": {"Si148–C163": 3.57, "C163–Si176": 3.98, "C163–Si179": 3.69, "Si194–O277": 3.19}, "largest_move_of_a_host_atom_angstrom": {"within 5 Å": 2.84, "beyond": 0.09}, "localised_orbitals": [{"eV": 0.17, "spin": "both", "filling": 0.0, "share_on_the_near_atoms": 0.64, "largest_shares": {"C163": 0.34, "C164": 0.09, "C161": 0.07, "Si169": 0.06}}], "included_correction_for_periodic_images_eV": 2.05}, {"charge": "+3", "net_spin_moment_mu_B": 1, "atoms": [{"atom": "H283", "bonds_angstrom": {"O222": 0.964}, "iao_charge": 0.41}, {"atom": "H284", "bonds_angstrom": {"O241": 0.987}, "iao_charge": 0.41}, {"atom": "H285", "bonds_angstrom": {"O229": 0.974}, "iao_charge": 0.45}, {"atom": "H286", "bonds_angstrom": {"C163": 1.079}, "iao_charge": 0.17}, {"atom": "O222", "bonds_angstrom": {"H283": 0.964, "Si194": 1.605}, "bond_angles_degrees": [134.5], "iao_charge": -0.82, "iao_charge_in_the_clean_stack": -0.9}, {"atom": "C163", "bonds_angstrom": {"H286": 1.079, "C164": 1.519, "C161": 1.526}, "bond_angles_degrees": [112.8, 115.4, 130.1], "iao_charge": -0.2, "iao_charge_in_the_clean_stack": -1.07}, {"atom": "C161", "bonds_angstrom": {"C163": 1.526, "Si174": 1.866, "Si173": 1.919, "Si146": 1.938}, "bond_angles_degrees": [100.9, 103.8, 106.4, 109.5, 114.0, 121.4], "iao_charge": -0.76, "iao_charge_in_the_clean_stack": -1.08}, {"atom": "C164", "bonds_angstrom": {"C163": 1.519, "Si169": 1.893, "Si149": 1.899, "Si180": 1.911}, "bond_angles_degrees": [100.2, 105.4, 106.7, 110.5, 115.4, 118.1], "iao_charge": -0.79, "iao_charge_in_the_clean_stack": -1.1}], "distances_across_the_defect_angstrom": {"C163–C164": 1.52, "C163–C161": 1.53, "C161–C164": 2.76, "O222–C163": 3.07, "O222–C161": 3.89, "O222–C164": 4.01}, "new_bonds_angstrom": {"Si148–O277": 1.88, "C161–C163": 1.53, "C163–C164": 1.52, "C163–H286": 1.08, "Si176–O277": 1.85, "Si179–Si194": 2.35, "O222–H283": 0.96, "O229–H285": 0.97, "O241–H284": 0.99}, "broken_bonds_angstrom": {"Si148–C163": 3.56, "C163–Si176": 3.95, "C163–Si179": 3.66, "Si194–O277": 3.18}, "largest_move_of_a_host_atom_angstrom": {"within 5 Å": 2.86, "beyond": 0.09}, "hirshfeld_spins": {"C163": 0.51}, "hyperfine_couplings_MHz": [{"atom": "C163", "isotope": "C-13", "isotropic": 94.5, "principal_values": [27.1, 28.2, 228.2]}, {"atom": "Si174", "isotope": "Si-29", "isotropic": -95.5, "principal_values": [-106.8, -91.0, -88.8]}, {"atom": "Si169", "isotope": "Si-29", "isotropic": -90.3, "principal_values": [-102.4, -85.1, -83.5]}, {"atom": "H286", "isotope": "H-1", "isotropic": -57.5, "principal_values": [-90.5, -54.7, -27.4]}], "localised_orbitals": [{"eV": -0.41, "spin": "up", "filling": 1.0, "share_on_the_near_atoms": 0.69, "largest_shares": {"C163": 0.38, "C164": 0.09, "C161": 0.07, "H286": 0.06}}, {"eV": 1.72, "spin": "down", "filling": 0.0, "share_on_the_near_atoms": 0.47, "largest_shares": {"C163": 0.22, "Si179": 0.05, "H286": 0.05, "O277": 0.04}}], "included_correction_for_periodic_images_eV": 1.25}, {"charge": "+2", "net_spin_moment_mu_B": 0, "atoms": [{"atom": "H283", "bonds_angstrom": {"C163": 1.093}, "iao_charge": 0.21}, {"atom": "H284", "bonds_angstrom": {"O277": 0.971}, "iao_charge": 0.45}, {"atom": "H285", "bonds_angstrom": {"O190": 0.97}, "iao_charge": 0.41}, {"atom": "H286", "bonds_angstrom": {"O222": 0.961}, "iao_charge": 0.42}, {"atom": "O222", "bonds_angstrom": {"H286": 0.961, "Si194": 1.597}, "bond_angles_degrees": [125.6], "iao_charge": -0.83, "iao_charge_in_the_clean_stack": -0.9}, {"atom": "C163", "bonds_angstrom": {"H283": 1.093, "Si179": 1.82, "Si176": 1.892, "Si148": 1.922}, "bond_angles_degrees": [105.7, 106.7, 107.8, 111.1, 111.7, 113.5], "iao_charge": -0.98, "iao_charge_in_the_clean_stack": -1.07}, {"atom": "C161", "bonds_angstrom": {"Si173": 1.835, "Si174": 1.848, "Si146": 1.874}, "bond_angles_degrees": [112.1, 116.0, 116.7], "iao_charge": -0.85, "iao_charge_in_the_clean_stack": -1.08}, {"atom": "C164", "bonds_angstrom": {"Si180": 1.829, "Si169": 1.843, "Si149": 1.858}, "bond_angles_degrees": [113.4, 115.5, 116.5], "iao_charge": -0.86, "iao_charge_in_the_clean_stack": -1.1}], "distances_across_the_defect_angstrom": {"O222–C163": 3.09, "C163–C161": 3.36, "C161–C164": 3.4, "O222–C164": 3.4, "C163–C164": 3.43, "O222–C161": 3.6}, "new_bonds_angstrom": {"C163–H283": 1.09, "O190–H285": 0.97, "H191–O279": 1.03, "O222–H286": 0.96, "O277–H284": 0.97}, "broken_bonds_angstrom": {"O190–H191": 1.51}, "largest_move_of_a_host_atom_angstrom": {"within 5 Å": 0.74, "beyond": 0.13}, "hirshfeld_spins": {"C161": -0.58, "C164": 0.58}, "localised_orbitals": [{"eV": 1.35, "spin": "down", "filling": 0.0, "share_on_the_near_atoms": 0.62, "largest_shares": {"C164": 0.54}}, {"eV": 1.36, "spin": "up", "filling": 0.0, "share_on_the_near_atoms": 0.62, "largest_shares": {"C161": 0.54}}], "included_correction_for_periodic_images_eV": 0.6}, {"charge": "+1", "net_spin_moment_mu_B": 1, "atoms": [{"atom": "H283", "bonds_angstrom": {"C163": 1.095}, "iao_charge": 0.23}, {"atom": "H284", "bonds_angstrom": {"O277": 0.971}, "iao_charge": 0.44}, {"atom": "H285", "bonds_angstrom": {"O190": 0.969}, "iao_charge": 0.41}, {"atom": "H286", "bonds_angstrom": {"O222": 0.96}, "iao_charge": 0.42}, {"atom": "O222", "bonds_angstrom": {"H286": 0.96, "Si194": 1.598}, "bond_angles_degrees": [124.2], "iao_charge": -0.82, "iao_charge_in_the_clean_stack": -0.9}, {"atom": "C163", "bonds_angstrom": {"H283": 1.095, "Si179": 1.815, "Si176": 1.882, "Si148": 1.917}, "bond_angles_degrees": [105.0, 105.2, 108.2, 110.1, 113.3, 114.3], "iao_charge": -0.99, "iao_charge_in_the_clean_stack": -1.07}, {"atom": "C161", "bonds_angstrom": {"Si173": 1.824, "Si174": 1.836, "Si146": 1.86}, "bond_angles_degrees": [112.0, 115.8, 116.1], "iao_charge": -0.89, "iao_charge_in_the_clean_stack": -1.08}, {"atom": "C164", "bonds_angstrom": {"Si180": 1.784, "Si169": 1.798, "Si149": 1.81}, "bond_angles_degrees": [110.2, 112.0, 112.9], "iao_charge": -1.19, "iao_charge_in_the_clean_stack": -1.1}], "distances_across_the_defect_angstrom": {"O222–C163": 3.12, "C161–C164": 3.26, "C163–C164": 3.33, "C163–C161": 3.35, "O222–C164": 3.36, "O222–C161": 3.64}, "new_bonds_angstrom": {"C163–H283": 1.09, "O190–H285": 0.97, "H191–O279": 1.02, "O222–H286": 0.96, "O277–H284": 0.97}, "broken_bonds_angstrom": {"O190–H191": 1.54}, "largest_move_of_a_host_atom_angstrom": {"within 5 Å": 0.76, "beyond": 0.12}, "hirshfeld_spins": {"C161": 0.54, "C164": 0.1}, "hyperfine_couplings_MHz": [{"atom": "C161", "isotope": "C-13", "isotropic": 120.6, "principal_values": [61.5, 61.8, 238.6]}, {"atom": "C164", "isotope": "C-13", "isotropic": 59.2, "principal_values": [48.4, 48.7, 80.3]}, {"atom": "Si174", "isotope": "Si-29", "isotropic": 33.9, "principal_values": [31.9, 33.9, 36.0]}, {"atom": "Si173", "isotope": "Si-29", "isotropic": 32.0, "principal_values": [27.9, 33.0, 35.1]}], "localised_orbitals": [{"eV": 0.34, "spin": "up", "filling": 1.0, "share_on_the_near_atoms": 0.59, "largest_shares": {"C164": 0.49}}, {"eV": 0.45, "spin": "down", "filling": 1.0, "share_on_the_near_atoms": 0.6, "largest_shares": {"C164": 0.45, "C161": 0.07}}, {"eV": 1.98, "spin": "down", "filling": 0.0, "share_on_the_near_atoms": 0.61, "largest_shares": {"C161": 0.47, "C164": 0.09}}], "included_correction_for_periodic_images_eV": 0.17}, {"charge": "0", "net_spin_moment_mu_B": 0, "atoms": [{"atom": "H283", "bonds_angstrom": {"O222": 0.959}, "iao_charge": 0.41}, {"atom": "H284", "bonds_angstrom": {"C163": 1.082}, "iao_charge": 0.17}, {"atom": "H285", "bonds_angstrom": {"C161": 1.084}, "iao_charge": 0.18}, {"atom": "H286", "bonds_angstrom": {"C164": 1.084}, "iao_charge": 0.17}, {"atom": "O222", "bonds_angstrom": {"H283": 0.959, "Si194": 1.637}, "bond_angles_degrees": [120.5], "iao_charge": -0.85, "iao_charge_in_the_clean_stack": -0.9}, {"atom": "C163", "bonds_angstrom": {"H284": 1.082, "Si179": 1.845, "Si176": 1.878, "Si148": 1.889}, "bond_angles_degrees": [106.8, 106.8, 109.2, 109.9, 110.2, 113.7], "iao_charge": -0.99, "iao_charge_in_the_clean_stack": -1.07}, {"atom": "C161", "bonds_angstrom": {"H285": 1.084, "Si173": 1.842, "Si174": 1.865, "Si146": 1.896}, "bond_angles_degrees": [103.6, 104.8, 109.6, 110.2, 113.7, 114.5], "iao_charge": -1.01, "iao_charge_in_the_clean_stack": -1.08}, {"atom": "C164", "bonds_angstrom": {"H286": 1.084, "Si180": 1.848, "Si169": 1.859, "Si149": 1.875}, "bond_angles_degrees": [102.1, 105.3, 109.5, 111.6, 113.2, 114.2], "iao_charge": -1.02, "iao_charge_in_the_clean_stack": -1.1}], "distances_across_the_defect_angstrom": {"O222–C163": 3.2, "O222–C164": 3.32, "C161–C164": 3.32, "C163–C161": 3.37, "C163–C164": 3.43, "O222–C161": 3.58}, "new_bonds_angstrom": {"C161–H285": 1.08, "C163–H284": 1.08, "C164–H286": 1.08, "O222–H283": 0.96}, "largest_move_of_a_host_atom_angstrom": {"within 5 Å": 0.43, "beyond": 0.09}, "included_correction_for_periodic_images_eV": 0.0, "near_atoms_angstrom": {"H284": [0.6, -0.6, -0.58], "H285": [-0.95, -0.01, -0.54], "H286": [0.19, 1.11, -0.57], "O222": [0.43, 0.16, 1.69], "C163": [1.36, -1.21, -1.05], "C161": [-1.88, -0.33, -0.99], "H283": [0.13, -0.68, 2.04], "C164": [0.4, 2.08, -1.01], "Si194": [1.98, 0.64, 1.92], "Si173": [-2.1, -2.07, -0.42], "O257": [-1.8, -2.17, 1.22], "Si179": [2.99, -0.56, -0.46], "Si176": [1.03, -2.98, -0.54], "O277": [2.95, -0.43, 1.17], "O234": [2.07, 2.11, 1.25], "Si180": [2.1, 2.42, -0.37], "Si174": [-3.13, 0.87, -0.3], "Si148": [1.25, -1.07, -2.93], "Si169": [-0.91, 3.22, -0.35], "Si146": [-1.76, -0.3, -2.88], "Si149": [0.38, 1.94, -2.88], "O235": [-2.04, -0.1, 3.45], "Si218": [-1.0, 0.8, 4.3], "O224": [-0.35, -3.03, 3.31], "O245": [0.25, -0.17, 4.64]}}], "hydrogen's_vibrations_in_r²SCAN": {"charge": "0", "stretches_with_only_that_bond's_atoms_moving_per_cm": [{"bond": "O222–H283", "length_angstrom": 0.963, "with_H": {"harmonic": 3797, "anharmonic_fundamental": 3624}, "with_D": {"harmonic": 2764, "anharmonic_fundamental": 2672}}, {"bond": "C164–H286", "length_angstrom": 1.085, "with_H": {"harmonic": 3157, "anharmonic_fundamental": 3041}, "with_D": {"harmonic": 2318, "anharmonic_fundamental": 2255}}], "harmonic_modes_of_its_H_with_all_other_atoms_held_per_cm": [452, 754, 782, 795, 812, 956, 977, 1005, 3035, 3052, 3100, 3687], "their_zero_point_energy_eV": {"H": 1.203, "D": 0.851}}, "higher_forms_with_the_passivant": {"charge +4": {"r²SCAN": [{"eV_higher": 0.8, "net_spin_moment_mu_B": 0, "new_bonds_angstrom": {"Si148–O222": 1.84, "C161–C163": 1.52, "C163–C164": 1.51, "C163–H286": 1.06, "Si176–O222": 1.85, "Si179–O222": 1.77, "O225–H285": 0.98, "O229–H283": 0.98, "O253–H284": 1.0}, "broken_bonds_angstrom": {"Si148–C163": 3.41, "C163–Si176": 3.82, "C163–Si179": 3.46, "Si194–O222": 3.5}}]}, "charge +3": {"r²SCAN": [{"eV_higher": 0.94, "net_spin_moment_mu_B": 1, "new_bonds_angstrom": {"O190–H285": 0.97, "H191–O279": 1.04, "O222–H283": 0.97, "O257–H286": 0.99, "O277–H284": 0.97}, "broken_bonds_angstrom": {"O190–H191": 1.49}}]}, "charge +2": {"r²SCAN": [{"eV_higher": 0.53, "net_spin_moment_mu_B": 0, "new_bonds_angstrom": {"C163–H283": 1.09, "O190–H285": 0.97, "H191–O279": 1.04, "O222–H286": 0.96, "O277–H284": 0.97}, "broken_bonds_angstrom": {"O190–H191": 1.5}}, {"eV_higher": 2.4, "net_spin_moment_mu_B": 0, "new_bonds_angstrom": {"Si148–O277": 1.77, "C161–C163": 1.66, "C163–C164": 1.61, "C163–Si194": 1.95, "C163–H286": 1.11, "Si176–O277": 1.83, "Si179–Si194": 2.32, "O222–H283": 0.96, "O229–H285": 0.96, "O241–H284": 0.99}, "broken_bonds_angstrom": {"Si148–C163": 3.72, "C163–Si176": 3.93, "C163–Si179": 3.43, "Si194–O229": 2.83, "Si194–O277": 2.75}}, {"eV_higher": 2.5, "net_spin_moment_mu_B": 2, "new_bonds_angstrom": {"O190–H285": 0.97, "H191–O279": 1.03, "O222–H283": 0.98, "O257–H286": 0.99, "O277–H284": 0.97}, "broken_bonds_angstrom": {"O190–H191": 1.53}}, {"eV_higher": 2.74, "net_spin_moment_mu_B": 2, "new_bonds_angstrom": {"O190–H284": 0.97, "H191–O279": 1.03, "O222–H285": 0.98, "O253–H286": 1.0, "O277–H283": 0.97}, "broken_bonds_angstrom": {"O190–H191": 1.55}}, {"eV_higher": 3.14, "net_spin_moment_mu_B": 0, "new_bonds_angstrom": {"O190–H285": 0.97, "H191–O279": 1.03, "O222–H283": 0.98, "O257–H286": 0.99, "O277–H284": 0.97}, "broken_bonds_angstrom": {"O190–H191": 1.53}}, {"eV_higher": 5.02, "net_spin_moment_mu_B": 2, "new_bonds_angstrom": {"Si218–O222": 1.86, "O234–H283": 1.02, "O241–H286": 1.02, "O253–H285": 1.02, "O257–H284": 1.0}}]}, "charge +1": {"r²SCAN": [{"eV_higher": 3.14, "net_spin_moment_mu_B": 1, "new_bonds_angstrom": {"O222–H283": 1.01, "O234–H285": 1.07, "O257–H286": 0.98, "O277–H284": 0.98}}, {"eV_higher": 3.26, "net_spin_moment_mu_B": 1, "new_bonds_angstrom": {"O222–H285": 1.04, "O234–H284": 1.02, "O253–H286": 1.01, "O277–H283": 0.98}}, {"eV_higher": 4.93, "net_spin_moment_mu_B": 1, "new_bonds_angstrom": {"Si218–O222": 1.9, "O234–H283": 1.01, "O241–H286": 1.01, "O253–H285": 1.01, "O257–H284": 1.0}}]}, "charge 0": {"r²SCAN": [{"eV_higher": 0.05, "net_spin_moment_mu_B": 0, "new_bonds_angstrom": {"C161–H285": 1.08, "C163–H284": 1.08, "C164–H286": 1.08, "O222–H283": 0.96}}, {"eV_higher": 4.99, "net_spin_moment_mu_B": 0, "new_bonds_angstrom": {"C163–H283": 1.1, "O190–H285": 0.97, "H191–O279": 1.02, "O222–H286": 0.96, "O277–H284": 0.97}, "broken_bonds_angstrom": {"O190–H191": 1.57}}, {"eV_higher": 5.13, "net_spin_moment_mu_B": 0, "new_bonds_angstrom": {"C163–H283": 1.1, "O222–H286": 0.98, "O234–H285": 1.06, "O277–H284": 0.98}}, {"eV_higher": 8.26, "net_spin_moment_mu_B": 0, "new_bonds_angstrom": {"O222–H285": 1.0, "O234–H284": 1.02, "O253–H286": 1.01, "O277–H283": 0.98}}, {"eV_higher": 10.03, "net_spin_moment_mu_B": 0, "new_bonds_angstrom": {"Si218–O222": 1.9, "O234–H283": 1.0, "O241–H286": 1.01, "O253–H285": 1.01, "O257–H284": 1.0}}]}}, "charges_tried_and_not_held_with_the_passivant": {"r²SCAN": {"+6": "a hole lay in the stack's own filled states, wholly or in part"}}, "run_times": ["r²SCAN relaxation in our DFT code, 81 runs (281 to 283 atoms): 48 to 1,312 s each on 16 vCPUs (AMD EPYC, AMD EPYC 9755, Intel Xeon, Intel Xeon 6975P-C, Intel Xeon Platinum 8375C).", "search of the defect's forms with the learned potential PET-MAD, 6 runs (281 to 285 atoms): 413 to 900 s each on 16 vCPUs (AMD EPYC, Intel Xeon).", "r²SCAN single point with a search for lower states in our DFT code, 11 runs (281 to 283 atoms): 88 to 508 s each on 16 vCPUs (AMD EPYC, Intel Xeon).", "r²SCAN rough single points on the proposed forms in our DFT code, 20 runs (281 to 285 atoms): 28 to 308 s each on 16 vCPUs (AMD EPYC, AMD EPYC 9755, Intel Xeon, Intel Xeon Platinum 8488C).", "relaxations with a learned potential, and not DFT, 22 runs (281 to 285 atoms): 7 to 17 s each on one shared H100.", "HSE06 relaxation in our DFT code, 16 runs (281 to 283 atoms): 197 to 2,613 s each on 16 vCPUs (AMD EPYC, Intel Xeon).", "HSE06 single point with a search for lower states in our DFT code, 4 runs (282 to 283 atoms): 28 to 41 s each on one H200.", "HSE06 single point with a search for lower states in our DFT code, 7 runs (281 atoms): 554 to 3,361 s each on 32 vCPUs (AMD EPYC, AMD EPYC 9755, Intel Xeon).", "HISS single point with a search for lower states in our DFT code, 9 runs (281 to 285 atoms): 44 to 89 s each on one H100.", "HISS single point with a search for lower states in our DFT code (282 atoms): 53 s on one H200.", "HISS single point with a search for lower states in our DFT code, 3 runs (281 atoms): 913 to 2,638 s each on 32 vCPUs (AMD EPYC 9755).", "TASK single point with a search for lower states in our DFT code, 8 runs (281 to 282 atoms): 84 to 1,047 s each on 16 vCPUs (AMD EPYC, AMD EPYC 9755, Intel Xeon).", "r²SCAN relaxation in our DFT code, 40 runs (282 to 285 atoms): 10 to 43 s each on one H100.", "r²SCAN single point with a search for lower states in our DFT code, 6 runs (285 atoms): 11 to 21 s each on one H100.", "HSE06 relaxation in our DFT code, 6 runs (283 to 285 atoms): 15 to 49 s each on one H100.", "HSE06 single point with a search for lower states in our DFT code, 5 runs (285 atoms): 32 to 43 s each on one H100.", "TASK single point with a search for lower states in our DFT code, 5 runs (285 atoms): 11 to 21 s each on one H100.", "r²SCAN displacements of hydrogen in our DFT code (285 atoms): 1,182 s on 16 vCPUs (Intel Xeon 6975P-C)."]}